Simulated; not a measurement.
{"what": "Modifying a surface, as before an etch: added O, on bare HfN(100)", "coverage": "8 O atoms in the cell, which is 9.8 per nm², or 1 for each (1×1) cell of the unreconstructed face", "series": "The coverage changes, through 1, 2, 4, 6, 8, 12, 16 and 24 in the cell.", "method": "Plane-wave PAW DFT in our DFT code, with a smooth cutoff centred on 570 eV, a shifted 4×4 mesh, a dipole correction, and Gaussian smearing of 0.2 eV, extrapolated to zero. Slabs and gases were relaxed in r²SCAN+rVV10. RPBE and rev-vdW-DF2 are single points on the r²SCAN+rVV10 structures and lattice, and of those only rev-vdW-DF2 has dispersion. The cell keeps the untreated lattice, so a modified layer can be strained. Energies have no zero-point, thermal or spin–orbit terms, and none is a barrier. Each slab's energy had a search for lower electronic states, spin-polarised ones included. Each gas is the lowest of a few shapes, in each functional's own lowest spin, which needn't be the measured ground state.", "starting_surface": "Hf₃₂N₃₂, over 81.5 Å². The slab was cut from the bulk crystal, with 4 atomic layers. The lowest 2 are held at the bulk's places.", "search": "Basin hopping with short anneals, on the learned potentials PET-MAD-XS and PET-MAD-S (1.6), which have no spin, tried 11,225 structures, with the added atoms on the surface, in its bonds and beneath it. From the lowest, 200 more were tried on another learned potential. The lowest structures on like materials, at a lower coverage (repeated at other sites) and with other added elements were also tried here, first on a learned potential. The structure shown was missed by this coverage's own search, and made from the lowest on a material with other elements of the same groups. The surface's own atoms could move, but none was added or lost. A structure didn't count if a molecule had come off, if two like added atoms had bonded, if one lay among the held atoms, or if it stood over 6 Å above the starting top. DFT calculated 21 of them and relaxed 11, with PET-MAD-S choosing the optimiser's steps. DFT ranked them without spin, apart from the few that had a search for lower states, and then tried 18 of the others again with spin. The lowest in this cell needn't be the real surface's form, nor one that it can reach.", "known_errors": "This surface's values haven't been checked against measurements. On elemental metals, r²SCAN+rVV10 overbound 14 measured adatoms by a mean 12% of their bonds (0.41 eV), and RPBE erred by 5%. Against nine measured enthalpies of reactions among main-group gases, the bare electronic energies were off by a mean 2% (0.16 eV) in r²SCAN+rVV10, 8% in RPBE, 5% in rev-vdW-DF2 and 2% in HSE06. Against four of tungsten's fluorides, which also lack spin–orbit coupling, r²SCAN+rVV10 overbound by a mean 7% (0.9 eV). Removal energies haven't been checked against measurements, and aren't etch rates. They can jump by several eV between coverages, with how well the hole heals. Of about 1,600 whose remaining atoms another calculation also reached, a fifth were over 10% lower with the rest in its lowest known form. RPBE's removal energies can be far below the others'. In one test each on Si, TiN and HfO₂, relaxing the slabs in RPBE at its own volume raised them by 1, 5 and 19% (up to 0.65 eV), which closed under a fifth of that difference. A second search, twice as hard and from another seed, ended over 0.05 eV a cell above or below the first in 3 of 78 plain overlayers, and in 33 of 76 rebuilt layers. Those 33 differed by a median 3% of the mean reaction energy (0.04 eV), and four by over 10%. On the same structures and one k-point, VASP differed from our DFT code by a mean 0.7% in both 173 reaction energies (0.01 eV) and 100 removal energies (0.03 eV). Lower structures can still have been missed. A rebuilt layer's shift of levels depends on the structure that its search ended in, which all the methods share. In 76 such layers a second search moved it by a mean 22% (0.24 eV) in r²SCAN+rVV10, and by up to 2 eV, with a change of sign. It moved 78 plain overlayers' shifts by a mean 4%, and seven of those by 0.05 to 0.5 eV.", "doubts": ["Some of these results are doubtful; see the notes after them."], "lowest_structure_in_r²SCAN+rVV10": "Back bonds broken in the cell: 22. Added atoms that lie beneath a neighbour: 0. Atoms other than H, N, O, S and halogens that lie over 1.2 Å from the starting places that they best match: 6 Hf (up to 4.3 Å; 3 lifted by over 1.5 Å, and at most 4.3). New bonds among the surface's own atoms: 1 Hf–N.", "reaction_energies_eV (negative is downhill)": [{"reaction": "1/2 O₂(g) → O(surface)", "mean_from_the_starting_surface": {"r²SCAN+rVV10": -4.91, "RPBE": -4.29, "rev-vdW-DF2": -4.48}, "methods_on_its_sign": "they agree", "mean_from_6_to_8_in_the_cell": {"r²SCAN+rVV10": -4.85, "RPBE": -4.39, "rev-vdW-DF2": -4.39}}, {"reaction": "O(g) → O(surface)", "mean_from_the_starting_surface": {"r²SCAN+rVV10": -7.74, "RPBE": -7.19, "rev-vdW-DF2": -7.56}, "methods_on_its_sign": "they agree"}, {"reaction": "H₂O(g) → O(surface) + H₂(g)", "mean_from_the_starting_surface": {"r²SCAN+rVV10": -2.42, "RPBE": -1.93, "rev-vdW-DF2": -2.05}, "methods_on_its_sign": "they agree"}], "taking_off_an_atom": {"about": "The energy to take one atom of the surface into the gas, alone or with ligands from within 5 Å. PET-MAD-S ranked up to 12 unlike atoms that have enough within that reach, mostly with only their own and the nearest others, and DFT relaxed what the easiest of those left behind. That had no further search, so each value is an upper bound on its reaction's energy in this cell. A lone atom was taken from a modified site. Bonds and moves are net changes, since a like atom can drop into the hole. Only these products were tried.", "from_this_surface": [{"leaves_as": "Hf(g)", "its_unpaired_electrons_in_r²SCAN+rVV10": 2, "energy_eV": {"r²SCAN+rVV10": 11.11, "RPBE": 9.29, "rev-vdW-DF2": 10.97}, "methods_on_the_sign": "they agree", "bonds_cut": {"Hf–N": 5, "Hf–O": 1}, "atoms_tried": 8, "largest_move_of_the_rest_Å": 0.41}, {"leaves_as": "HfO₂(g)", "its_unpaired_electrons_in_r²SCAN+rVV10": 0, "energy_eV": {"r²SCAN+rVV10": 10.93, "RPBE": 8.51, "rev-vdW-DF2": 10.0}, "methods_on_the_sign": "they agree", "bonds_cut": {"Hf–N": 1, "Hf–O": 4}, "its_ligands": "It had 2 of its 2 ligands already.", "atoms_tried": 9, "largest_move_of_the_rest_Å": 0.46, "doubts": ["Some of these results are doubtful; see the notes after them."], "notes_on_the_results": {"doubts": ["It's magnetic in r²SCAN+rVV10 (1.0 μB over all atoms) but hardly or not at all in RPBE, so that may be r²SCAN's known excess of magnetism."]}}, {"leaves_as": "NO(g)", "its_unpaired_electrons_in_r²SCAN+rVV10": 1, "energy_eV": {"r²SCAN+rVV10": 10.72, "RPBE": 8.99, "rev-vdW-DF2": 9.77}, "methods_on_the_sign": "they agree", "bonds_cut": {"Hf–N": 3, "Hf–O": 2}, "net_bonds_gained_by_the_rest": {"Hf–N": 1}, "its_ligands": "It had none of its 1 ligand, and took 1 from other atoms.", "atoms_tried": 8, "largest_move_of_the_rest_Å": 0.84, "doubts": ["Some of these results are doubtful; see the notes after them."], "notes_on_the_results": {"doubts": ["It's magnetic in r²SCAN+rVV10 (1.0 μB over all atoms) but hardly or not at all in RPBE, so that may be r²SCAN's known excess of magnetism."]}}], "from_the_starting_surface": [{"leaves_as": "Hf(g)", "its_unpaired_electrons_in_r²SCAN+rVV10": 2, "energy_eV": {"r²SCAN+rVV10": 8.68, "RPBE": 7.59, "rev-vdW-DF2": 8.72}, "methods_on_the_sign": "they agree", "bonds_cut": {"Hf–N": 5}, "atoms_tried": 1, "largest_move_of_the_rest_Å": 0.16}]}, "the_modified_layer": {"about": "All in r²SCAN+rVV10, as means over each group. For the surface's own atoms, two numbers are the values before and after the modification. Bonds are judged by distance. A back bond joins two of the starting surface's atoms, other than H and terminal groups, and counts as broken once it's 25% longer or another atom has gone into it. ICOHP (more negative for a stronger covalent bond, and not a bond energy) and the bond order ICOBI come from our DFT code's own, still provisional projection, and compare only between bonds of the same elements. Bader's charges are left out where their basins are in doubt. Löwdin's depend on the projection, and show only trends.", "added_atoms": [{"atoms": "4 O, bonded to 3 Hf", "height_over_those_Å": 0.67, "Bader_charge_e": -1.36, "Löwdin_charge_e": -0.72, "O–Hf": {"length_Å": 2.116, "range_Å": [2.02, 2.24], "ICOHP_eV": -4.81, "ICOBI": 0.59}}, {"atoms": "4 O, bonded to 2 Hf", "height_over_those_Å": 0.72, "Bader_charge_e": -1.29, "Löwdin_charge_e": -0.66, "O–Hf": {"length_Å": 1.959, "range_Å": [1.92, 1.99], "ICOHP_eV": -7.16, "ICOBI": 0.94}}], "lowest_and_highest_added_atom_over_the_starting_top_Å": [1.91, 2.22], "mean_distance_to_the_nearest_like_added_atom_Å": {"O": 2.79}, "the_surface's_atoms": [{"atoms": "4 Hf, bonded to 1 O of the added atoms", "rise_Å": 0.14, "Bader_charge_e": [2.04, 2.44], "change_of_Löwdin_charge_e": 0.31, "back_bonds_an_atom": {"before": 5.0, "kept": 5.0}, "kept_back_bonds": {"to": "N", "length_Å": [2.238, 2.231], "ICOHP_eV": [-4.08, -4.25], "ICOBI": [0.586, 0.564]}}, {"atoms": "2 Hf, bonded to 2 O of the added atoms", "rise_Å": 1.29, "Bader_charge_e": [2.04, 2.5], "change_of_Löwdin_charge_e": 0.5, "back_bonds_an_atom": {"before": 5.0, "kept": 2.0, "broken": 3.0}, "kept_back_bonds": {"to": "N", "length_Å": [2.262, 2.048], "ICOHP_eV": [-3.99, -6.27], "ICOBI": [0.563, 0.896]}}, {"atoms": "3 lifted Hf, bonded to 4 O of the added atoms", "rise_Å": 2.79, "Bader_charge_e": [2.01, 2.54], "change_of_Löwdin_charge_e": 0.56, "back_bonds_an_atom": {"before": 5.3, "kept": 1.0, "broken": 4.3}, "kept_back_bonds": {"to": "N", "length_Å": [2.285, 2.019], "ICOHP_eV": [-3.7, -6.43], "ICOBI": [0.515, 1.024]}}], "broken_back_bonds_in_the_cell": 22, "the_cell's_net_and_summed_absolute_moments_μB": {"after": [1.03, 0.9], "note": "0.9 of that last sum lies on the held atoms at the slab's back, and not in the modified layer."}}, "levels_eV": {"work_function_before_and_after": {"r²SCAN+rVV10": [2.45, 3.4], "RPBE": [2.22, 3.27], "rev-vdW-DF2": [2.84, 3.75]}, "its_change": {"r²SCAN+rVV10": 0.95, "RPBE": 1.05, "rev-vdW-DF2": 0.91}}, "other_structures": {"others_that_r²SCAN+rVV10_relaxed_to_within_0.01_to_0.2_eV_a_cell": 0, "some_with_other_sites_or_bonds (which needn't be the next lowest)": [{"r²SCAN+rVV10_energy_above_this_one_eV_a_cell": 1.21, "added_atoms": "4 O bonded to 2 Hf; 4 O bonded to 3 Hf. Broken bonds of the surface's own: 16. New ones: 4."}, {"r²SCAN+rVV10_energy_above_this_one_eV_a_cell": 1.24, "added_atoms": "6 O bonded to 3 Hf; 2 O bonded to 2 Hf. Broken bonds of the surface's own: 17. New ones: 4."}]}, "structure": {"about": "Relaxed in r²SCAN+rVV10, in Cartesian Å, and without its 32 deepest atoms.", "cell": [[9.03, 0.0, 0.0], [0.0, 9.03, 0.0], [0.0, 0.0, 26.0]], "added": ["O 2.23 2.00 11.07", "O 4.38 4.35 11.01", "O 0.19 4.63 11.00", "O 6.89 6.54 10.94", "O 6.34 2.25 10.91", "O 4.20 0.18 10.83", "O 0.12 8.68 10.77", "O 2.01 6.87 10.75"], "others": ["Hf 4.38 2.38 10.85", "Hf 2.19 8.90 10.74", "Hf 8.83 6.55 10.65", "Hf 1.11 3.29 9.99", "Hf 5.53 5.55 9.96", "Hf 6.77 2.36 9.01", "N 4.55 2.10 8.85", "Hf 4.68 8.93 8.81", "N 8.93 2.14 8.77", "Hf 8.84 9.00 8.75", "N 2.25 8.87 8.74", "N 2.31 4.32 8.73", "Hf 2.29 6.41 8.73", "N 4.40 6.80 8.70", "N 6.56 4.39 8.69", "N 0.10 6.81 8.66", "N 6.76 0.16 8.62", "Hf 3.51 3.27 7.50", "Hf 6.72 4.48 6.68", "Hf 0.08 2.46 6.64", "Hf 2.32 0.02 6.60", "N 4.53 8.92 6.58", "Hf 9.01 6.64 6.55", "N 9.03 9.02 6.55", "N 2.24 6.83 6.55", "Hf 4.51 6.70 6.52", "N 6.93 2.28 6.51", "Hf 6.73 0.07 6.48", "N 6.78 6.75 6.43", "N 2.18 2.13 6.43", "N 8.87 4.53 6.41", "N 4.60 4.60 6.38"]}, "notes_on_the_results": {"doubts": ["It's magnetic in r²SCAN+rVV10 (0.9 μB over all atoms) but hardly or not at all in RPBE, so that may be r²SCAN's known excess of magnetism.", "In r²SCAN+rVV10 the work function of the slab's held back has moved by -0.26 eV (8%), so the slab is thin for this layer."]}, "run_times": ["r²SCAN+rVV10 relaxation of the starting surface in our DFT code, with other functionals' single points (64 atoms): 7,246 s on 16 vCPUs (Intel Xeon).", "r²SCAN+rVV10 relaxations of a gas in our DFT code, with other functionals' single points, 7 runs (1 to 3 atoms): 29 to 1,340 s each on 8 vCPUs (AMD EPYC, AMD EPYC 9755, Intel Xeon).", "relaxations with the treatment undone, on the learned potential PET-MAD-S (1.6): 24 s on 32 vCPUs (AMD EPYC 9755).", "r²SCAN+rVV10 relaxations of the surfaces that products leave behind, in our DFT code, with other functionals' single points, 2 runs (63 to 70 atoms): 1,274 to 9,171 s each on 32 vCPUs (AMD EPYC, AMD EPYC 9755).", "basin hopping on the learned potentials PET-MAD-XS and PET-MAD-S (1.6), 2 runs (72 atoms): 1,045 to 1,148 s each on 16 vCPUs (Intel Xeon).", "random changes to structures, with no calculation: 5 s on 4 vCPUs (Intel Xeon).", "relaxations with a learned potential, and not DFT, 5 runs (72 atoms): 1 to 23 s each on one shared H100.", "r²SCAN+rVV10 relaxations of a coverage's candidates in our DFT code, with other functionals' single points, 3 runs (72 atoms): 2,992 to 21,810 s each on 32 vCPUs (AMD EPYC, AMD EPYC 9755, Intel Xeon Platinum 8488C)."]}